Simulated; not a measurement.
{"series": "A molecule breaks one of a surface atom's bonds (the etchant: H₂O; the surface: amorphous Si₃N₄ with 4.3 NH₂ and 4.3 NH per nm²; the site: 1; the bond: to *N (a back bond); the atom's end groups: (OH)₃; the atom's bonds to the solid: 1; the earlier steps: 2 × H₂O)", "what_changes": "the proton's relay", "about": "These values are gathered from the members' own records, and the series may have further members that aren't given here. A pair of members is compared in the methods that have both. The methods disagree on it if two put it in opposite orders, each by more than any stated margin, and it's otherwise too close to tell if one is within that margin. Signs are counted likewise. A percentage is null where the mean size is within the margin. Agreement between methods doesn't show that they're right.", "quantities": [{"quantity": "the barrier from the lowest earlier minimum on the surface to the saddle, in eV", "methods_and_checks": ["Plane-wave PAW DFT on slabs in VASP 6.6.1, with no zero-point terms. A learned potential proposed the structures, r²SCAN+rVV10 converged them, and any other method is a single point on those. Where 17 saddles from the same search were set against experiments, mostly for small molecules on silicon and metals, r²SCAN+rVV10's energy from the gas was off by 0.38 eV on average (70% of their mean size), and too low in 16. Against seven measured activation energies of eliminations from silanes, halodisilanes and germanes in the gas, r²SCAN+rVV10 with zero-point terms was off by 0.18 eV on average (8%), and missed our mark on the changes between like reactions (0.28 eV off, or about 100% of their mean size). On those molecules ωB97M-V (7%) and CCSD(T) (5%) met our marks. The highest step of one atom's removal didn't predict the measured activation energies of eight whole etches of Si and SiO₂, and missed our mark. Three of those, all by halogens or their atoms, had a stage for which no path to a stable product was found, and the other five were off by 0.8 eV on average (about 80%). These checks, and any counts of repeated searches, are from calculations in our DFT code, another code. The quickest 26 of 28 steps that were searched afresh in both codes had the same sort of outcome, though in one a search found only a part of the path. Their r²SCAN+rVV10 barriers and other energies differed by a mean 0.018 eV (under 2%), and by at most 0.05 eV but for two reaction energies (0.13 and 0.28 eV), whose searches probably found different products. The other 2 weren't compared. RPBE has no dispersion term, so can put a state that dispersion binds, as it does a large adsorbed molecule, far too high. The methods' agreement is therefore also counted without it."], "members": [{"member": "H₂O", "note": "Its own record lists a doubt.", "r²SCAN+rVV10": 1.76, "HSE06-D3(BJ)": 1.86, "rev-vdW-DF2": 1.64, "RPBE": 1.83}, {"member": "a group of the surface", "note": "Its own record lists a doubt.", "r²SCAN+rVV10": 3.75, "HSE06-D3(BJ)": 3.86, "rev-vdW-DF2": 3.63, "RPBE": 3.87}, {"member": "none", "note": "Its own record lists a doubt.", "r²SCAN+rVV10": 1.58, "HSE06-D3(BJ)": 1.67, "rev-vdW-DF2": 1.53, "RPBE": 1.56}], "agreement": {"margin": 0.03, "all methods but RPBE": {"on_each_member's_sign": {"agree": 3, "disagree": 0}, "on_each_pair's_order": {"agree": 3, "disagree": 0}}, "all methods": {"on_each_member's_sign": {"agree": 3, "disagree": 0}, "on_each_pair's_order": {"agree": 3, "disagree": 0}}, "HSE06-D3(BJ) against r²SCAN+rVV10": {"on_each_member's_sign": {"agree": 3, "disagree": 0}, "on_each_pair's_order": {"agree": 3, "disagree": 0}, "mean_difference": 0.1, "mean_absolute_difference_as_percent_of_the_mean_size": 4.2, "mean_absolute_difference_in_changes_between_members_as_percent_of_their_mean_size": 0.9}, "rev-vdW-DF2 against r²SCAN+rVV10": {"on_each_member's_sign": {"agree": 3, "disagree": 0}, "on_each_pair's_order": {"agree": 3, "disagree": 0}, "mean_difference": -0.0967, "mean_absolute_difference_as_percent_of_the_mean_size": 4.1, "mean_absolute_difference_in_changes_between_members_as_percent_of_their_mean_size": 3.2}, "RPBE against r²SCAN+rVV10": {"on_each_member's_sign": {"agree": 3, "disagree": 0}, "on_each_pair's_order": {"agree": 3, "disagree": 0}, "mean_difference": 0.0567, "mean_absolute_difference_as_percent_of_the_mean_size": 3.0, "mean_absolute_difference_in_changes_between_members_as_percent_of_their_mean_size": 6.5}}}, {"quantity": "the largest rise on the whole way from the reactants to the products, any desorption included, in eV", "methods_and_checks": ["Plane-wave PAW DFT on slabs in VASP 6.6.1, with no zero-point terms. A learned potential proposed the structures, r²SCAN+rVV10 converged them, and any other method is a single point on those. Where 17 saddles from the same search were set against experiments, mostly for small molecules on silicon and metals, r²SCAN+rVV10's energy from the gas was off by 0.38 eV on average (70% of their mean size), and too low in 16. Against seven measured activation energies of eliminations from silanes, halodisilanes and germanes in the gas, r²SCAN+rVV10 with zero-point terms was off by 0.18 eV on average (8%), and missed our mark on the changes between like reactions (0.28 eV off, or about 100% of their mean size). On those molecules ωB97M-V (7%) and CCSD(T) (5%) met our marks. The highest step of one atom's removal didn't predict the measured activation energies of eight whole etches of Si and SiO₂, and missed our mark. Three of those, all by halogens or their atoms, had a stage for which no path to a stable product was found, and the other five were off by 0.8 eV on average (about 80%). These checks, and any counts of repeated searches, are from calculations in our DFT code, another code. The quickest 26 of 28 steps that were searched afresh in both codes had the same sort of outcome, though in one a search found only a part of the path. Their r²SCAN+rVV10 barriers and other energies differed by a mean 0.018 eV (under 2%), and by at most 0.05 eV but for two reaction energies (0.13 and 0.28 eV), whose searches probably found different products. The other 2 weren't compared. RPBE has no dispersion term, so can put a state that dispersion binds, as it does a large adsorbed molecule, far too high. The methods' agreement is therefore also counted without it."], "members": [{"member": "H₂O", "note": "Its own record lists a doubt. It includes the relay's own desorption.", "r²SCAN+rVV10": 1.84, "HSE06-D3(BJ)": 1.87, "rev-vdW-DF2": 1.72, "RPBE": 1.83}, {"member": "a group of the surface", "note": "Its own record lists a doubt.", "r²SCAN+rVV10": 3.75, "HSE06-D3(BJ)": 3.86, "rev-vdW-DF2": 3.63, "RPBE": 3.87}, {"member": "none", "note": "Its own record lists a doubt.", "r²SCAN+rVV10": 1.58, "HSE06-D3(BJ)": 1.67, "rev-vdW-DF2": 1.53, "RPBE": 1.56}], "agreement": {"margin": 0.03, "all methods but RPBE": {"on_each_member's_sign": {"agree": 3, "disagree": 0}, "on_each_pair's_order": {"agree": 3, "disagree": 0}}, "all methods": {"on_each_member's_sign": {"agree": 3, "disagree": 0}, "on_each_pair's_order": {"agree": 3, "disagree": 0}}, "HSE06-D3(BJ) against r²SCAN+rVV10": {"on_each_member's_sign": {"agree": 3, "disagree": 0}, "on_each_pair's_order": {"agree": 3, "disagree": 0}, "mean_difference": 0.0767, "mean_absolute_difference_as_percent_of_the_mean_size": 3.2, "mean_absolute_difference_in_changes_between_members_as_percent_of_their_mean_size": 3.7}, "rev-vdW-DF2 against r²SCAN+rVV10": {"on_each_member's_sign": {"agree": 3, "disagree": 0}, "on_each_pair's_order": {"agree": 3, "disagree": 0}, "mean_difference": -0.0967, "mean_absolute_difference_as_percent_of_the_mean_size": 4.0, "mean_absolute_difference_in_changes_between_members_as_percent_of_their_mean_size": 3.2}, "RPBE against r²SCAN+rVV10": {"on_each_member's_sign": {"agree": 3, "disagree": 0}, "on_each_pair's_order": {"agree": 3, "disagree": 0}, "mean_difference": 0.03, "mean_absolute_difference_as_percent_of_the_mean_size": 2.1, "mean_absolute_difference_in_changes_between_members_as_percent_of_their_mean_size": 6.5}}}, {"quantity": "the saddle's energy from the gas, in eV", "methods_and_checks": ["Plane-wave PAW DFT on slabs in VASP 6.6.1, with no zero-point terms. A learned potential proposed the structures, r²SCAN+rVV10 converged them, and any other method is a single point on those. Where 17 saddles from the same search were set against experiments, mostly for small molecules on silicon and metals, r²SCAN+rVV10's energy from the gas was off by 0.38 eV on average (70% of their mean size), and too low in 16. Against seven measured activation energies of eliminations from silanes, halodisilanes and germanes in the gas, r²SCAN+rVV10 with zero-point terms was off by 0.18 eV on average (8%), and missed our mark on the changes between like reactions (0.28 eV off, or about 100% of their mean size). On those molecules ωB97M-V (7%) and CCSD(T) (5%) met our marks. The highest step of one atom's removal didn't predict the measured activation energies of eight whole etches of Si and SiO₂, and missed our mark. Three of those, all by halogens or their atoms, had a stage for which no path to a stable product was found, and the other five were off by 0.8 eV on average (about 80%). These checks, and any counts of repeated searches, are from calculations in our DFT code, another code. The quickest 26 of 28 steps that were searched afresh in both codes had the same sort of outcome, though in one a search found only a part of the path. Their r²SCAN+rVV10 barriers and other energies differed by a mean 0.018 eV (under 2%), and by at most 0.05 eV but for two reaction energies (0.13 and 0.28 eV), whose searches probably found different products. The other 2 weren't compared. RPBE has no dispersion term, so can put a state that dispersion binds, as it does a large adsorbed molecule, far too high. The methods' agreement is therefore also counted without it."], "members": [{"member": "H₂O", "note": "Its own record lists a doubt.", "r²SCAN+rVV10": 0.43, "HSE06-D3(BJ)": 0.66, "rev-vdW-DF2": 0.47, "RPBE": 1.62}, {"member": "a group of the surface", "note": "Its own record lists a doubt.", "r²SCAN+rVV10": 3.06, "HSE06-D3(BJ)": 3.25, "rev-vdW-DF2": 3.04, "RPBE": 3.73}, {"member": "none", "note": "Its own record lists a doubt.", "r²SCAN+rVV10": 0.9, "HSE06-D3(BJ)": 1.06, "rev-vdW-DF2": 0.94, "RPBE": 1.43}], "agreement": {"margin": 0.03, "all methods but RPBE": {"on_each_member's_sign": {"agree": 3, "disagree": 0}, "on_each_pair's_order": {"agree": 3, "disagree": 0}}, "all methods": {"on_each_member's_sign": {"agree": 3, "disagree": 0}, "on_each_pair's_order": {"agree": 2, "disagree": 1}}, "HSE06-D3(BJ) against r²SCAN+rVV10": {"on_each_member's_sign": {"agree": 3, "disagree": 0}, "on_each_pair's_order": {"agree": 3, "disagree": 0}, "mean_difference": 0.193, "mean_absolute_difference_as_percent_of_the_mean_size": 13.2, "mean_absolute_difference_in_changes_between_members_as_percent_of_their_mean_size": 2.7}, "rev-vdW-DF2 against r²SCAN+rVV10": {"on_each_member's_sign": {"agree": 3, "disagree": 0}, "on_each_pair's_order": {"agree": 3, "disagree": 0}, "mean_difference": 0.02, "mean_absolute_difference_as_percent_of_the_mean_size": 2.3, "mean_absolute_difference_in_changes_between_members_as_percent_of_their_mean_size": 2.3}, "RPBE against r²SCAN+rVV10": {"on_each_member's_sign": {"agree": 3, "disagree": 0}, "on_each_pair's_order": {"agree": 2, "disagree": 1}, "mean_difference": 0.797, "mean_absolute_difference_as_percent_of_the_mean_size": 54.4, "mean_absolute_difference_in_changes_between_members_as_percent_of_their_mean_size": 25.1}}}, {"quantity": "the adsorption energy, in eV", "methods_and_checks": ["Plane-wave PAW DFT on slabs in VASP 6.6.1, with no zero-point terms. A learned potential proposed the structures, r²SCAN+rVV10 converged them, and any other method is a single point on those. Where 17 saddles from the same search were set against experiments, mostly for small molecules on silicon and metals, r²SCAN+rVV10's energy from the gas was off by 0.38 eV on average (70% of their mean size), and too low in 16. Against seven measured activation energies of eliminations from silanes, halodisilanes and germanes in the gas, r²SCAN+rVV10 with zero-point terms was off by 0.18 eV on average (8%), and missed our mark on the changes between like reactions (0.28 eV off, or about 100% of their mean size). On those molecules ωB97M-V (7%) and CCSD(T) (5%) met our marks. The highest step of one atom's removal didn't predict the measured activation energies of eight whole etches of Si and SiO₂, and missed our mark. Three of those, all by halogens or their atoms, had a stage for which no path to a stable product was found, and the other five were off by 0.8 eV on average (about 80%). These checks, and any counts of repeated searches, are from calculations in our DFT code, another code. The quickest 26 of 28 steps that were searched afresh in both codes had the same sort of outcome, though in one a search found only a part of the path. Their r²SCAN+rVV10 barriers and other energies differed by a mean 0.018 eV (under 2%), and by at most 0.05 eV but for two reaction energies (0.13 and 0.28 eV), whose searches probably found different products. The other 2 weren't compared. RPBE has no dispersion term, so can put a state that dispersion binds, as it does a large adsorbed molecule, far too high. The methods' agreement is therefore also counted without it."], "members": [{"member": "H₂O", "note": "Its own record lists a doubt.", "r²SCAN+rVV10": -1.33, "HSE06-D3(BJ)": -1.2, "rev-vdW-DF2": -1.17, "RPBE": -0.21}, {"member": "a group of the surface", "note": "Its own record lists a doubt.", "r²SCAN+rVV10": -0.69, "HSE06-D3(BJ)": -0.61, "rev-vdW-DF2": -0.6, "RPBE": -0.14}, {"member": "none", "note": "Its own record lists a doubt.", "r²SCAN+rVV10": -0.69, "HSE06-D3(BJ)": -0.61, "rev-vdW-DF2": -0.6, "RPBE": -0.14}], "agreement": {"margin": 0.03, "all methods but RPBE": {"on_each_member's_sign": {"agree": 3, "disagree": 0}, "on_each_pair's_order": {"agree": 2, "disagree": 0, "too_close_to_tell": 1}}, "all methods": {"on_each_member's_sign": {"agree": 3, "disagree": 0}, "on_each_pair's_order": {"agree": 2, "disagree": 0, "too_close_to_tell": 1}}, "HSE06-D3(BJ) against r²SCAN+rVV10": {"on_each_member's_sign": {"agree": 3, "disagree": 0}, "on_each_pair's_order": {"agree": 2, "disagree": 0, "too_close_to_tell": 1}, "mean_difference": 0.0967, "mean_absolute_difference_as_percent_of_the_mean_size": 10.7, "mean_absolute_difference_in_changes_between_members_as_percent_of_their_mean_size": 7.8}, "rev-vdW-DF2 against r²SCAN+rVV10": {"on_each_member's_sign": {"agree": 3, "disagree": 0}, "on_each_pair's_order": {"agree": 2, "disagree": 0, "too_close_to_tell": 1}, "mean_difference": 0.113, "mean_absolute_difference_as_percent_of_the_mean_size": 12.5, "mean_absolute_difference_in_changes_between_members_as_percent_of_their_mean_size": 10.9}, "RPBE against r²SCAN+rVV10": {"on_each_member's_sign": {"agree": 3, "disagree": 0}, "on_each_pair's_order": {"agree": 2, "disagree": 0, "too_close_to_tell": 1}, "mean_difference": 0.74, "mean_absolute_difference_as_percent_of_the_mean_size": 81.9, "mean_absolute_difference_in_changes_between_members_as_percent_of_their_mean_size": 89.1}}}, {"quantity": "the reaction energy, in eV", "methods_and_checks": ["Plane-wave PAW DFT on slabs in VASP 6.6.1, with no zero-point terms. A learned potential proposed the structures, r²SCAN+rVV10 converged them, and any other method is a single point on those. Where 17 saddles from the same search were set against experiments, mostly for small molecules on silicon and metals, r²SCAN+rVV10's energy from the gas was off by 0.38 eV on average (70% of their mean size), and too low in 16. Against seven measured activation energies of eliminations from silanes, halodisilanes and germanes in the gas, r²SCAN+rVV10 with zero-point terms was off by 0.18 eV on average (8%), and missed our mark on the changes between like reactions (0.28 eV off, or about 100% of their mean size). On those molecules ωB97M-V (7%) and CCSD(T) (5%) met our marks. The highest step of one atom's removal didn't predict the measured activation energies of eight whole etches of Si and SiO₂, and missed our mark. Three of those, all by halogens or their atoms, had a stage for which no path to a stable product was found, and the other five were off by 0.8 eV on average (about 80%). These checks, and any counts of repeated searches, are from calculations in our DFT code, another code. The quickest 26 of 28 steps that were searched afresh in both codes had the same sort of outcome, though in one a search found only a part of the path. Their r²SCAN+rVV10 barriers and other energies differed by a mean 0.018 eV (under 2%), and by at most 0.05 eV but for two reaction energies (0.13 and 0.28 eV), whose searches probably found different products. The other 2 weren't compared. RPBE has no dispersion term, so can put a state that dispersion binds, as it does a large adsorbed molecule, far too high. The methods' agreement is therefore also counted without it. A relay comes back unchanged, so it can't change this energy. Any differences here only show which forms of the surface and the product each case's search found."], "members": [{"member": "H₂O", "note": "Its own record lists a doubt.", "r²SCAN+rVV10": 0.51, "HSE06-D3(BJ)": 0.67, "rev-vdW-DF2": 0.55, "RPBE": -0.01}, {"member": "a group of the surface", "note": "Its own record lists a doubt. It's to the lowest product found. The path's own is +0.73 eV in r²SCAN+rVV10.", "r²SCAN+rVV10": 0.51, "HSE06-D3(BJ)": 0.66, "rev-vdW-DF2": 0.54, "RPBE": -0.01}, {"member": "none", "note": "Its own record lists a doubt.", "r²SCAN+rVV10": 0.54, "HSE06-D3(BJ)": 0.73, "rev-vdW-DF2": 0.57, "RPBE": -0.01}], "agreement": {"margin": 0.03, "all methods but RPBE": {"on_each_member's_sign": {"agree": 3, "disagree": 0}, "on_each_pair's_order": {"agree": 0, "disagree": 0, "too_close_to_tell": 3}}, "all methods": {"on_each_member's_sign": {"agree": 0, "disagree": 0, "too_close_to_tell": 3}, "on_each_pair's_order": {"agree": 0, "disagree": 0, "too_close_to_tell": 3}}, "HSE06-D3(BJ) against r²SCAN+rVV10": {"on_each_member's_sign": {"agree": 3, "disagree": 0}, "on_each_pair's_order": {"agree": 0, "disagree": 0, "too_close_to_tell": 3}, "mean_difference": 0.167, "mean_absolute_difference_as_percent_of_the_mean_size": 32.1, "mean_absolute_difference_in_changes_between_members_as_percent_of_their_mean_size": null}, "rev-vdW-DF2 against r²SCAN+rVV10": {"on_each_member's_sign": {"agree": 3, "disagree": 0}, "on_each_pair's_order": {"agree": 0, "disagree": 0, "too_close_to_tell": 3}, "mean_difference": 0.0333, "mean_absolute_difference_as_percent_of_the_mean_size": 6.4, "mean_absolute_difference_in_changes_between_members_as_percent_of_their_mean_size": null}, "RPBE against r²SCAN+rVV10": {"on_each_member's_sign": {"agree": 0, "disagree": 0, "too_close_to_tell": 3}, "on_each_pair's_order": {"agree": 0, "disagree": 0, "too_close_to_tell": 3}, "mean_difference": -0.53, "mean_absolute_difference_as_percent_of_the_mean_size": 101.9, "mean_absolute_difference_in_changes_between_members_as_percent_of_their_mean_size": null}}}]}